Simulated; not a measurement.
{"formula": "TaIrSe4", "space_group": "Cm", "property": "refractive index and optical absorption", "method": {"name": "r²SCAN+rVV10 by independent particles, moved to HSE06's gap, without excitons, local fields, phonons or spin–orbit coupling", "program": "dft", "known_error": "In our tests on 54 crystals with direct gaps over 1.2 eV, it missed the refractive index measured below the gap by 3% on average, while Abbe numbers were about a quarter too high, and absorption near the edge was often only half the measured."}, "notes": ["Local fields would lower the index and the absorption most for light polarised perpendicular to its layers. In our tests on four layered semiconductors, that index less the one within the layers was 0.2 to 0.6 too high, so a large birefringence may be half the real one, and a small one many times too small or of the wrong sign. If p, d or f levels of Ir form a band edge, spin–orbit coupling mixes them, which can brighten a weak or forbidden transition, though not one that parity forbids, and can shrink the spread between polarisations.", "The onsets share the error of HSE06's gap. In our tests on nine compounds of Pd, Pt or Ir without moments, none an oxide, fluoride or chloride, HSE06 missed the measured gap by 0.3 eV on average, either way.", "Coordinates of k are in the reciprocal axes of the conventional cell.", "The remaining notes are on the crystal's structure and ground state.", "With spin–orbit coupling a gap in r²SCAN+rVV10 is usually too narrow, so it needn't be nearer the real one than the gap without."], "caution": "Some of these results are doubtful; see the notes after them.", "structure": {"cell": {"a": 12.976, "b": 3.595, "c": 5.847, "beta": 104.41}, "sites": [["Ir", "2a", 0, 0, 0], ["Ta", "2a", 0.4908, 0, 0.598], ["Se", "2a", 0.1027, 0, 0.4283], ["Se", "2a", 0.394, 0, 0.1318], ["Se", "2a", 0.6336, 0, 0.9621], ["Se", "2a", 0.8543, 0, 0.6221]], "relaxed_in": "r²SCAN+rVV10", "starting_structure": "a calculated one from the Alexandria database"}, "values": {"refractive_index_at_long_wavelengths": 3.59, "electronic_permittivity": 12.9, "refractive_index_at_589_nm": 3.69, "refractive_index_at_589_nm_by_polarisation": {"along b": 3.37, "perpendicular to the bc plane": 3.38, "along c": 4.24}, "birefringence_at_long_wavelengths": 0.922, "birefringence_at_589_nm": 0.872, "abbe_number": null, "onset_of_direct_absorption_at_1_per_μm_eV": 1.06, "onset_above_band_gap_eV": 0.19, "onset_of_direct_absorption_at_10_per_μm_eV": 1.28, "direct_absorption_at_589_nm_per_μm": 12, "efficiency_of_an_ideal_solar_cell_0.5_μm_thick_by_direct_absorption_percent": 24.0}, "ground_state": {"method": "r²SCAN+rVV10", "program": "dft", "energy_above_hull_meV_per_atom": 10, "magnetic_order": "none"}, "notes_on_the_results": {"notes": ["Every transition is moved up by 0.35 eV, which makes the least direct gap 1.05 eV, as in HSE06. The band gap in HSE06 is 0.87 eV, and without phonons nothing is absorbed between the two.", "The transition across r²SCAN+rVV10's least direct gap, at a point near k = (0.19, 0, −0.25), is weak: its Kane energy 2|p|²/m is 0.17 eV, as a mean over polarisations. The first transition at that point whose mean Kane energy is 1 eV or more lies 0.24 eV higher.", "Some polarisation reaches 1 per μm at 1.05 eV, and at 1.23 eV all of them do, a spread of 0.18 eV. The first polarisation lies nearly perpendicular to the bc plane and the last at 29° from c, 71° apart.", "Up to 8 eV, the mean ε₂, smoothed, has peaks of 7.9 at 1.5 eV, 9.9 at 2.8 eV, 11 at 3.4 eV and 12 at 5.1 eV.", "Light of 589 nm lies above the direct gap, so the index there is the real part of a complex one, which we haven't tested and which can change fast with the wavelength. The mean index rises by 0.3621 from 656 to 486 nm, for an Abbe number of 7.4, which doesn't count, since the crystal absorbs at or near those wavelengths.", "Sunlight (AM1.5G) offers 52.1 mA/cm² above the band gap of 0.87 eV, of which a film 500 nm thick on a mirror, with no reflection at its front, absorbs 44.9 by direct transitions. With only the radiative loss of a perfect absorber with that gap, a film's efficiency would be 24.0%.", "Spin–orbit coupling, which is left out, narrows the least direct gap by 0.09 eV, and may move the onsets by as much.", "The remaining notes are on the crystal's structure and ground state.", "The crystal lies 10 meV per atom above another structure of this formula, one built by analogy with a form of TaIrTe₄, in space group Pmn2_1.", "At its size, the gap in r²SCAN+rVV10 is typically 20 to 40% too narrow, by our tests, and can be under half the real one."]}, "run_times": {"this_property": ["HSE06 single point with band energies (6 atoms, 135 k-points, bands at 7 k-points): 41 s on 16 vCPUs (AMD EPYC).", "HSE06 single point (6 atoms, 135 k-points): 62 s on 16 vCPUs (AMD EPYC).", "r²SCAN+rVV10 single point with independent-particle optics, 2 runs (6 atoms, 240 k-points): 41 s (1 k-point for the optics, 20 empty bands) and 9.0 min (36 empty bands) on 4 vCPUs (AMD EPYC).", "Together these used 66 vCPU-minutes."]}}